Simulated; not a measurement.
{"defect": "interstitial H", "place": "5.1 Å into the amorphous SiO₂ from interface 2, Si(110) under nitrided SiO₂", "stack": "nitrided SiO₂ on Si(110)", "series": ["interstitial H beside site 174 in a stack of nitrided SiO₂ on Si(110), and in stacks of the same bonding, by the channel's share of Ge"], "model": "The clean cell has 235 atoms and is 10.9 × 11.5 Å in the plane. It repeats 19 Å of Si and 13 Å of amorphous SiO₂, with no vacuum. In the plane the Si has r²SCAN's lattice constant (a = 5.444 Å). The film is one small, fully bonded network of about 2.3 g/cm³, which stands in for the glass. It has five N atoms near interface 1 and three near interface 2, but its band edges and permittivity are taken as the pure oxide's. The channel's atoms with one, two and three bonds to O or N number 11, 0 and 0 at interface 1, and 10, 0 and 1 at interface 2. The cell is one of 48 networks that were annealed by switching bonds under a model of springs, with four H atoms on chosen sorts of site. The learned potential PET-MAD relaxed the lowest, and r²SCAN chose among eight for a low energy, a clean gap, a small field in the channel and a usual density. The cell was aged until 47 anneals and pushes with PET-MAD proposed nothing that r²SCAN put 0.01 eV lower. r²SCAN then relaxed its atoms and its period. A real interface has many local structures, and this is only one.", "method": "Plane-wave PAW DFT in our DFT code, with waves that fade out about a cutoff of 510 eV and end at 561, the one k-point (¼, ¼, ¼) and 0.01 eV of Gaussian smearing. The meta-GGA r²SCAN and the screened hybrid HSE06 each relaxed all the atoms, at a fixed lattice. The learned potential PET-MAD, which knows no charge, relaxed 74 starts near this site and proposed 26 forms. Rough neutral single points, and then the relaxed states' orbitals, suggested which charges could be stable with the Fermi level between about -1.6 and 2.7 eV on HSE06's scale below. No charge past ±4 was tried, nor past ±2 in a cell that differs from the clean one only by an O atom or an added H. r²SCAN relaxed the likeliest forms, and some that were built by rule, with the charge +1, 0 or −1. In each charge that it held, it also relaxed any new form among the lowest two that another learned potential found from those forms and 32 or more distortions. That search had two rounds, whose starts and forms are counted together, repeats included. The second had more and other distortions, and handed up to twice as many forms to r²SCAN. HSE06 relaxed the lowest of them and further starts, with the charge +1, 0 or −1. Each charge's lowest state was then solved again, in every functional, with a free spin and a search for lower electronic states. A charge counts only if it stays at the defect. Its periodic images are removed by this study's own solution of Komsa and Pasquarello's model, with a Gaussian charge and a fitted dipole between layers of calculated permittivity, lined up at the far atoms. As a check, HSE06 relaxed each state again in a cell of twice the area, without that search. A layer's band edges are calculated apart, in the same functional on a k-mesh, and lined up by the potential at its inner atoms. They are the bulk material's, and lack a thin layer's confinement, though a monolayer's are those of the lone sheet. A crystal's have r²SCAN's shift from spin–orbit coupling, which nothing else has, and a glass's lie in the tails of its bands. No energy has vibrations or temperature.", "known_errors": "Against 10 measured levels of dangling bonds at Si and SiC under SiO₂, HSE06 was 0.58 eV off on average (28% of the gap). That failed our check, as it did no better between like cases than predicting no change. On Si its +1/0 levels were on average 0.31 eV too low (28%), and its 0/−1 levels 0.13 eV too high (12%). On SiC those of a C adatom over a second-layer C, which may not be the measured centre, were 2.01 eV too high (62%). Against 46 measured levels of main-group defects in bulk crystals, placed in the middle of such stacks' channels, HSE06 gave a value for 43, and was 0.13 eV off on average (7% of the gap). That missed our marks, but beat predicting no change between like cases. Against 24 measured levels of transition metals placed likewise, HSE06 was 0.18 eV off on average (13% of the gap). That passed our check. Against 9 measured levels in insulators, which are less surely assigned, HSE06 gave a value for 7, and was 0.54 eV off on average (8% of the insulator's calculated gap), mostly too low. That missed our marks, but beat predicting no change between like cases. Against 36 measured valence offsets at insulators, HSE06 was 0.73 eV off on average (36% of their size), mostly too low. That missed our marks, but beat predicting no change between like cases. HSE06's isotropic hyperfine couplings were a median of 22% from 9 measured ones. That missed our marks, but beat predicting no change between like cases. A 4×4 k-mesh moved r²SCAN's formation energies of seven defects by up to 0.03 eV (about 1%) in a stack on Si that is 12 Å wide, and a Si vacancy's by 0.18 eV (about 5%) in one of 11 Å. The search for forms had one round unless the method says two, and it can miss a lower one, above all in a glass. After one round, a harder search put some charge over 0.1 eV lower in r²SCAN in 18 of 70 random defects, by 0.55 eV on average (19% of those formation energies) and up to 1.3. After two, a third round did so in 8 of 50 others, by 0.47 eV on average (23% of those formation energies) and up to 1.0. A state with fewer than two unpaired electrons had our DFT code's light search for lower electronic states, and its standard one lowered none of 180 such states. In 139 defects, VASP's r²SCAN levels on the same structures differed by 0.02 eV on average (0.8% of the first layer's HSE06 gap).", "notes": ["The defect may have further levels in its own layer's wider gap, since a charge whose orbital lies in the bands of Si can't be kept on it here.", "In charge +1 it lies 5.8 Å into the amorphous SiO₂ from interface 1, Si(110) under nitrided SiO₂.", "In charge −1 it lies 3.7 Å into the amorphous SiO₂ from interface 2, Si(110) under nitrided SiO₂.", "At a level outside the gap of Si, one of the two charges would in time give its carrier to those bands. It stays at the defect here, since this thin cell's gap is wider or its own atoms hold it."], "conventions": "Edges, levels and orbitals count from each functional's own valence edge of Si, where that layer comes nearest to the defect. A formation energy has the Fermi level there, and exchanges atoms with H₂ molecules. Atoms keep their numbers in the clean stack. The near atoms' places count from the defect's centre, with z across the layers. Each is at its periodic image nearest that, so a bond may cross the cell's edge. An IAO charge is an atom's charge in our DFT code's intrinsic atomic orbitals. A distortion includes any shift of whole layers against each other, which so small a cell can exaggerate.", "band_edges_eV": {"HSE06": {"Si": {"valence": 0.0, "conduction": 1.13}, "amorphous SiO₂": {"valence": -3.57, "conduction": 3.9}}, "HISS": {"Si": {"valence": 0.0, "conduction": 1.41}, "amorphous SiO₂": {"valence": -4.05, "conduction": 4.49}}, "TASK": {"Si": {"valence": 0.0, "conduction": 1.0}, "amorphous SiO₂": {"valence": -3.37, "conduction": 5.13}}, "r²SCAN": {"Si": {"valence": 0.0, "conduction": 0.76}, "amorphous SiO₂": {"valence": -3.0, "conduction": 3.36}}, "G₀W₀ from HSE06, in the bulk crystal, on HSE06's scale, with no like correction to the defect's levels": {"known_error": "G₀W₀'s edges aren't shown to be better than the hybrids'. It has no vertex terms or vibrations, its gap of Si is 1.41 eV, or 26% over the 1.12 measured at room temperature, and a start from r²SCAN made seven crystals' gaps 6 to 15% narrower.", "Si": {"valence": -0.55, "conduction": 0.86}}}, "lowest held charges as the Fermi level rises through the gap of Si": {"HSE06": ["+1", "−1"], "HISS": ["+1", "−1"], "TASK": ["+1", "−1"], "r²SCAN": ["+1", "−1"]}, "charge_transition_levels": [{"charges": "+1/0", "eV": {"HSE06": 1.73, "HISS": 1.89, "TASK": 1.17, "r²SCAN": 1.34}, "against Si": {"over the conduction edge": ["HSE06", "HISS", "TASK", "r²SCAN"]}, "in_HSE06": {"both_charges_can_be_the_lowest": false, "mass_weighted_distortion_angstrom_root_u": 4.9, "note": "The two charges differ in their bonds, so the distortion and any relaxation energy include that rebonding, which may have a barrier.", "from the edges of Si, eV": {"over_valence": 1.73, "under_conduction": -0.61}, "from the edges of amorphous SiO₂, eV": {"over_valence": 5.3, "under_conduction": 2.17}, "eV in a cell of twice the area": 1.71}}, {"charges": "+1/−1", "eV": {"HSE06": 0.78, "HISS": 1.01, "TASK": 0.33, "r²SCAN": 0.43}, "against Si": {"in the gap": ["HSE06", "HISS", "TASK", "r²SCAN"]}, "in_HSE06": {"both_charges_can_be_the_lowest": true, "mass_weighted_distortion_angstrom_root_u": 8.6, "note": "The two charges differ in their bonds, so the distortion and any relaxation energy include that rebonding, which may have a barrier.", "from the edges of Si, eV": {"over_valence": 0.78, "under_conduction": 0.34}, "from the edges of amorphous SiO₂, eV": {"over_valence": 4.35, "under_conduction": 3.12}, "eV in a cell of twice the area": 0.76}}, {"charges": "0/−1", "eV": {"HSE06": -0.17, "HISS": 0.12, "TASK": -0.5, "r²SCAN": -0.49}, "against Si": {"under the valence edge": ["HSE06", "TASK", "r²SCAN"], "in the gap": ["HISS"]}, "in_HSE06": {"both_charges_can_be_the_lowest": false, "mass_weighted_distortion_angstrom_root_u": 6.7, "note": "The two charges differ in their bonds, so the distortion and any relaxation energy include that rebonding, which may have a barrier.", "from the edges of Si, eV": {"over_valence": -0.17, "under_conduction": 1.29}, "from the edges of amorphous SiO₂, eV": {"over_valence": 3.4, "under_conduction": 4.07}, "eV in a cell of twice the area": -0.18}}], "U = E(q+1) + E(q−1) − 2E(q), in eV, by q": {"0": {"HSE06": -1.9, "HISS": -1.77, "TASK": -1.67, "r²SCAN": -1.83}}, "charge_states": [{"charge": "+1", "formation_energy_eV": {"HSE06": 0.57, "HISS": 0.4, "r²SCAN": 0.92}, "in_HSE06": {"net_spin_moment_mu_B": 0, "atoms": [{"atom": "H236", "bonds_angstrom": {"O209": 0.984}, "iao_charge": 0.44}], "new_bonds_angstrom": {"O209–H236": 0.98}, "largest_move_of_a_host_atom_angstrom": {"within 5 Å": 0.23, "beyond": 0.08}, "included_correction_for_periodic_images_eV": 0.13, "near_atoms_angstrom": {"H133": [0.22, 2.43, -0.46], "O217": [-1.18, -0.49, -2.58], "O214": [-1.43, -0.35, 2.63], "O191": [2.81, -0.27, 1.13], "O175": [1.37, -2.52, 1.02], "O207": [-2.99, 0.68, 0.5], "Si156": [-2.79, -0.3, 1.78], "O186": [1.53, 0.45, -3.01], "Si148": [2.84, -1.85, 0.88], "Si151": [0.14, -0.17, -3.55], "O188": [0.97, -0.25, 3.46], "O195": [-2.96, -1.78, 1.17], "Si139": [3.06, 1.28, 1.51], "O203": [3.01, 2.1, 0.14], "O184": [1.97, 1.89, 2.52], "Si132": [0.51, 3.54, -1.39], "O209": [-1.12, -3.1, -2.47], "H236": [-1.33, -3.66, -1.69]}}, "change of HSE06's formation energy in a cell of twice the area, eV": 0.03, "higher_forms_without_the_electronic_search": {"r²SCAN": [{"eV_higher": 0.11, "net_spin_moment_mu_B": 0, "new_bonds_angstrom": {"O190–H236": 1.01}}, {"eV_higher": 0.34, "net_spin_moment_mu_B": 0, "new_bonds_angstrom": {"O219–H236": 0.98}}, {"eV_higher": 0.69, "net_spin_moment_mu_B": 0, "new_bonds_angstrom": {"H133–H236": 0.77}, "broken_bonds_angstrom": {"Si132–H133": 2.03}}]}}, {"charge": "0", "formation_energy_eV": {"HSE06": 2.3, "HISS": 2.29, "r²SCAN": 2.26}, "in_HSE06": {"net_spin_moment_mu_B": 1, "atoms": [{"atom": "H236", "bonds_angstrom": {}, "iao_charge": 0.01}], "largest_move_of_a_host_atom_angstrom": {"within 5 Å": 0.02, "beyond": 0.01}, "hirshfeld_spins": {"H236": 0.84}, "hyperfine_couplings_MHz": [{"atom": "H236", "isotope": "H-1", "isotropic": 1455.8, "principal_values": [1455.0, 1456.0, 1456.6]}, {"atom": "H133", "isotope": "H-1", "isotropic": 3.3, "principal_values": [-2.4, -2.2, 14.7]}, {"atom": "O217", "isotope": "O-17", "isotropic": -6.6, "principal_values": [-9.4, -5.2, -5.1]}, {"atom": "O214", "isotope": "O-17", "isotropic": -3.3, "principal_values": [-5.8, -2.0, -2.0]}], "included_correction_for_periodic_images_eV": 0.0, "near_atoms_angstrom": {"H236": [0.0, 0.0, 0.0], "H133": [0.23, 2.39, -0.51], "O217": [-1.17, -0.53, -2.63], "O214": [-1.45, -0.36, 2.65], "O175": [1.34, -2.52, 1.05], "O191": [2.8, -0.29, 1.16], "O207": [-2.99, 0.68, 0.51], "Si156": [-2.8, -0.32, 1.76], "O186": [1.53, 0.47, -3.0], "Si148": [2.82, -1.87, 0.9], "Si151": [0.16, -0.21, -3.57], "O188": [0.95, -0.26, 3.48], "Si139": [3.05, 1.26, 1.51], "O195": [-2.94, -1.8, 1.16], "O203": [3.0, 2.08, 0.13], "O184": [1.95, 1.87, 2.52], "Si132": [0.51, 3.52, -1.4]}}, "change of HSE06's formation energy in a cell of twice the area, eV": 0.0, "higher_forms_without_the_electronic_search": {"r²SCAN": [{"eV_higher": 0.12, "net_spin_moment_mu_B": 1}]}}, {"charge": "−1", "formation_energy_eV": {"HSE06": 2.14, "HISS": 2.41, "r²SCAN": 1.77}, "in_HSE06": {"net_spin_moment_mu_B": 0, "atoms": [{"atom": "H236", "bonds_angstrom": {"Si156": 1.482}, "iao_charge": -0.21}], "new_bonds_angstrom": {"Si156–H236": 1.48}, "largest_move_of_a_host_atom_angstrom": {"within 5 Å": 0.83, "beyond": 0.27}, "included_correction_for_periodic_images_eV": 0.11, "near_atoms_angstrom": {"H236": [-1.4, 0.62, 1.41], "H133": [0.17, 2.35, -0.55], "O217": [-1.19, -0.53, -2.66], "O191": [2.79, -0.28, 1.16], "O175": [1.36, -2.53, 1.08], "Si156": [-2.61, -0.19, 1.7], "O186": [1.47, 0.49, -3.03], "O195": [-2.75, -1.72, 1.1], "O188": [0.71, -0.18, 3.35], "Si148": [2.83, -1.86, 0.92], "O207": [-3.48, 0.5, 0.33], "Si151": [0.12, -0.2, -3.59], "Si139": [3.07, 1.27, 1.5], "O203": [2.97, 2.11, 0.14], "O184": [2.0, 1.86, 2.56], "O214": [-1.81, -0.88, 3.16], "Si132": [0.44, 3.51, -1.4]}}, "change of HSE06's formation energy in a cell of twice the area, eV": -0.01, "higher_forms_without_the_electronic_search": {"r²SCAN": [{"eV_higher": 0.71, "net_spin_moment_mu_B": 0, "new_bonds_angstrom": {"Si145–H236": 1.48}}, {"eV_higher": 0.89, "net_spin_moment_mu_B": 0, "new_bonds_angstrom": {"Si159–H236": 1.49}}, {"eV_higher": 0.99, "net_spin_moment_mu_B": 0, "new_bonds_angstrom": {"Si134–H236": 1.49}}, {"eV_higher": 1.1, "net_spin_moment_mu_B": 0, "new_bonds_angstrom": {"Si137–H236": 1.49}}, {"eV_higher": 1.5, "net_spin_moment_mu_B": 0, "new_bonds_angstrom": {"Si132–H236": 1.52}}, {"eV_higher": 1.68, "net_spin_moment_mu_B": 0, "new_bonds_angstrom": {"Si165–H236": 1.52}}]}}], "agreement_of_the_functionals": {"formation_energies_of_one_sign": "3 of 3"}, "run_times": ["r²SCAN relaxation in our DFT code, 27 runs (235 to 236 atoms): 43 to 812 s each on 16 vCPUs (AMD EPYC, AMD EPYC 9755, Intel Xeon).", "search of the defect's forms with the learned potential PET-MAD, 2 runs (236 atoms): 444 to 504 s each on 16 vCPUs (AMD EPYC).", "r²SCAN single point with a search for lower states in our DFT code, 4 runs (235 to 236 atoms): 89 to 169 s each on 16 vCPUs (AMD EPYC, Intel Xeon).", "r²SCAN rough single points on the proposed forms in our DFT code, 5 runs (236 atoms): 28 to 160 s each on 16 vCPUs (AMD EPYC, Intel Xeon, Intel Xeon 6975P-C).", "relaxations with a learned potential, and not DFT, 6 runs (236 atoms): 5 to 10 s each on one shared H100.", "HSE06 relaxation in our DFT code, 4 runs (235 to 236 atoms): 224 to 497 s each on 16 vCPUs (AMD EPYC, Intel Xeon).", "HSE06 single point with a search for lower states in our DFT code (235 atoms): 28 s on one H200.", "HSE06 single point with a search for lower states in our DFT code, 3 runs (236 atoms): 1,012 to 1,226 s each on 32 vCPUs (AMD EPYC 9755, Intel Xeon).", "HISS single point with a search for lower states in our DFT code, 3 runs (236 atoms): 421 to 1,059 s each on 32 vCPUs (AMD EPYC, Intel Xeon).", "HISS single point with a search for lower states in our DFT code (235 atoms): 48 s on one H100.", "TASK single point with a search for lower states in our DFT code, 4 runs (235 to 236 atoms): 95 to 291 s each on 16 vCPUs (AMD EPYC, AMD EPYC 9755).", "HSE06 relaxation in our DFT code (470 atoms): 34 s on one H200.", "HSE06 relaxation in our DFT code, 2 runs (471 atoms): 782 to 873 s each on 32 vCPUs (AMD EPYC, AMD EPYC 9755).", "HSE06 relaxation in our DFT code (471 atoms): 47 s on one H100."]}